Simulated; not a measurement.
{"formula": "Ag2Au2Sn", "space_group": "P4/mbm", "property": "plasma frequency and Fermi velocity", "method": {"name": "r²SCAN", "program": "The DFT code and BoltzTraP2 26.3.1", "known_error": "In our tests on 28 metals, its plasma frequencies missed the measured ones by 13% in the median and were mostly too high, most of all in the magnets Fe and FeSn, at 1.7 and 2.6 times the measured."}, "notes": ["BoltzTraP2 interpolated the bands from 700 irreducible k-points. The sums over the Fermi surface are at 300 K, without spin–orbit coupling. The plasma frequency is Drude's, unscreened. All electrons are taken to have one mean free path λ, which isn't calculated. Correlations that make electrons heavier are left out."], "values": {"plasma_frequency_eV": 6.25, "rms_fermi_velocity_1e5_m_per_s": 10.1, "resistivity_times_mean_free_path_1e-16_ohm_m2": 13.4, "lowest_plasma_frequency_eV": 6.1, "highest_plasma_frequency_eV": 6.33, "resistivity_times_mean_free_path_along_best_axis_1e-16_ohm_m2": 13.3, "resistivity_times_mean_free_path_along_worst_axis_1e-16_ohm_m2": 13.5}, "structure": {"cell": {"a": 7.442, "c": 3.532}, "sites": [["Ag", "4g", 0.1566, 0.6566, 0], ["Au", "4h", 0.3603, 0.8603, 0.5], ["Sn", "2b", 0, 0, 0.5]], "relaxed_in": "r²SCAN", "starting_structure": "a calculated one from the Alexandria database"}, "ground_state": {"method": "r²SCAN", "program": "dft", "energy_above_hull_meV_per_atom": 90, "magnetic_order": "none"}, "notes_on_the_results": {"notes": ["The plasma frequency is 6.33 eV in the ab plane and 6.10 along c, with a root mean square of 6.25. On their own k-mesh, these sums have 0.29 states per eV and atom at the Fermi level.", "The resistivity times λ is 13.5 × 10⁻¹⁶ Ω m² in the ab plane and 13.3 along c, with a harmonic mean of 13.4."]}, "run_times": {"this_property": ["r²SCAN single point with band energies (10 atoms, 216 k-points, bands at 54 k-points): 45 s on 4 vCPUs (Intel Xeon).", "r²SCAN single point with band energies, 6 runs (10 atoms, 216 k-points): from 13 s (bands at 120 k-points) to 27 s (bands at 320 k-points) on 16 vCPUs, summing to 2.0 min.", "BoltzTraP2, band interpolation and Boltzmann transport, 4 runs (10 atoms, 7 bands): from 11 s (285 irreducible k-points) to 16 s (700 irreducible k-points) on 4 vCPUs (AMD EPYC), summing to 51 s.", "Together these used 38 vCPU-minutes."]}}